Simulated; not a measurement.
{"formula": "RbLiNpTe3", "space_group": "Cmcm", "property": "relaxed structure and formation energy", "method": {"name": "r²SCAN+rVV10", "program": "dft", "known_error": "On compounds of Pa to Cm in our tests, with or without rVV10, it missed over 50 measured formation enthalpies by 0.07 to 0.08 eV per atom and 147 volumes by 2.2% on average."}, "notes": ["A learned potential took the relaxation's first steps, and DFT finished it. No distortion of lower symmetry was looked for, except any that an order of spins or orbitals brings, so the crystal may be unstable against one.", "The values with spin–orbit coupling rest on a further run, with no atom moved and the spins started along c. All the others leave it out. With Pa to Cm we haven't tested the coupling's effect on the formation energy against measurement, and it can differ much between functionals and between programs.", "The hull is built from a list of measured and predicted phases of these elements, in the same method. Most of those were relaxed by a learned potential and then loosely by DFT, which in a few left the potential's cell as it was.", "In our tests the cohesive energies of Th to Cm missed by up to 1 eV per atom.", "A label such as Te1 counts that element's sites, in the structure's order.", "The formation energy is relative to bcc Rb, bcc Li, α-Np and trigonal Te.", "Our list of phases has no other structure of this formula, so none was compared.", "A partly filled 5f shell has several states in r²SCAN, and a calculation can end in one that is up to 0.1 eV per atom above the lowest, with another gap and another ranking of the magnetic orders.", "The moments on neptunium are the spins alone, without the orbital moment, which opposes the spin and is usually as large or larger. The real moments on neptunium, and their order, may be quite different, or they may vanish.", "Neptunium has no stable isotope, so this crystal is radioactive.", "Its gap is called direct or indirect in the zone of the magnetic cell, which is twice as large as the crystal's primitive cell and folds its bands.", "With moments on an open 5f shell, the gap in r²SCAN+rVV10 was typically one to two thirds of HSE06's in our tests, both without spin–orbit coupling, which may narrow them.", "With spin–orbit coupling a gap in r²SCAN+rVV10 is usually too narrow, so it needn't be nearer the real one than the gap without.", "r²SCAN+rVV10 can choose the wrong magnetic order, or give one to a crystal that really has none."], "caution": "Some of these results are doubtful; see the notes after them.", "values": {"formation_energy_eV_per_atom": -1.223, "energy_above_hull_meV_per_atom": 36, "cohesive_energy_eV_per_atom": 3.7, "band_gap_eV": 0.95, "gap_is_direct": false, "least_direct_gap_eV": 0.99, "density_g_per_cm3": 5.82, "volume_Å3_per_atom": 33.88, "magnetic_order": "antiferromagnetic", "kind_of_order_is_decided_in_this_method": true, "net_moment_μB_per_formula_unit": 0.0, "formation_energy_with_spin_orbit_eV_per_atom": -1.215, "band_gap_with_spin_orbit_eV": 0.78, "dimensions_of_bonding": 3, "is_polar": false, "nearest_neighbours_Å": {"Li–Te": 2.73, "Np–Te": 3.06, "Rb–Te": 3.64}, "neighbours": {"Rb": "8 Te (2 at 3.64, 4 at 3.79 and 2 at 3.91 Å)", "Li": "4 Te (2 at 2.73 and 2 at 2.74 Å) [LiTe₄ tetrahedron, angles 107 to 119°]", "Np": "6 Te (2 at 3.06 and 4 at 3.07 Å) [NpTe₆ octahedron, angles 85 to 95°]", "Te1": "2 Li at 2.73 Å (112° apart), 2 Np at 3.06 Å and 2 Rb at 3.64 Å", "Te2": "1 Li at 2.74 Å, 2 Np at 3.07 Å and 3 Rb (2 at 3.79 and 1 at 3.91 Å)"}, "shortest_distances_of_other_pairs_Å": {"Li–Np": 3.74}, "lowest_mixture_of_other_formulas": [{"formula": "RbNpTe2", "space_group": "R-3m", "share_of_atoms": 0.533, "formation_energy_eV_per_atom": -1.432, "structure_is_from": "Alexandria"}, {"formula": "Li2Te", "space_group": "Fm-3m", "share_of_atoms": 0.25, "formation_energy_eV_per_atom": -1.178, "structure_is_from": "the Materials Project"}, {"formula": "NpTe3", "space_group": "Cmcm", "share_of_atoms": 0.133, "formation_energy_eV_per_atom": -0.961, "structure_is_from": "the Materials Project"}, {"formula": "Rb2Te3", "space_group": "Pnma", "share_of_atoms": 0.083, "formation_energy_eV_per_atom": -0.872, "structure_is_from": "the Materials Project"}], "energy_above_that_mixture_meV_per_atom": 36}, "structure": {"cell": {"a": 4.514, "b": 15.403, "c": 11.692}, "sites": [["Rb", "4c", 0, 0.2552, 0.25], ["Li", "4c", 0, 0.54, 0.25], ["Np", "4a", 0, 0, 0], ["Te", "4c", 0, 0.9408, 0.25], ["Te", "8f", 0, 0.3699, 0.5483]], "relaxed_in": "r²SCAN+rVV10", "before_relaxation": {"source": "a calculated one from the Open Quantum Materials Database", "space_group": "Cmcm", "cell": {"a": 4.525, "b": 15.72, "c": 11.676}, "sites": [["Rb", "4c", 0, 0.2558, 0.25], ["Li", "4c", 0, 0.5392, 0.25], ["Np", "4a", 0, 0, 0], ["Te", "4c", 0, 0.942, 0.25], ["Te", "8f", 0, 0.3733, 0.5475]]}}, "notes_on_the_results": {"notes": ["Through its 4 Te, Li shares edges with 4 Np, and corners with 2 Li (Li–Te–Li 112°). Through its 6 Te, Np shares edges with 4 Li and 2 Np, and corners with 2 Np (Np–Te–Np 145°). That count leaves out Rb.", "Its band edges weren't searched for again with spin–orbit coupling, so its gap with that may be too wide."]}, "run_times": {"relaxation_and_ground_state": ["The learned potential PET-OMat, first guess at the structure, which DFT may not use (12 atoms): 11 s on 4 vCPUs (AMD EPYC).", "r²SCAN+rVV10 single point, 3 runs (12 atoms, spin-polarised): from 2.4 min (48 k-points, light settings) to 9.9 min (24 k-points) on 4 vCPUs (Intel Xeon), summing to 15 min.", "r²SCAN+rVV10 single point, 11 runs (spin-polarised): from 53 s (12 atoms, 48 k-points, light settings) to 7.5 min (24 atoms, 24 k-points, light settings) on 16 vCPUs (Intel Xeon), summing to 26 min.", "r²SCAN+rVV10 relaxation, 2 runs (spin-polarised): 7.0 min (12 atoms, 120 k-points, 7 steps) and 8.5 min (24 atoms, 24 k-points, 4 steps) on 16 vCPUs (Intel Xeon).", "r²SCAN+rVV10 single point with band energies, 3 runs (24 atoms, spin-polarised): from 4.0 min (20 k-points, bands at 12 k-points) to 7.7 min (48 k-points, bands at 86 k-points) on 16 vCPUs (Intel Xeon), summing to 19 min.", "r²SCAN+rVV10+SOC single point with band energies (24 atoms, 20 k-points, bands at 12 k-points): 24 min on 16 vCPUs (Intel Xeon).", "Together these used 24 vCPU-hours."]}}